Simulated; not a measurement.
{"material": "amorphous SiO₂/largely crystalline HfO₂ with an oxide layer of 75% Nb and 25% Be", "family": "dipole layers between amorphous silica and largely crystalline hafnia", "design": {"dopant": "Nb", "codopant": "Be", "share": 25}, "added_cations_1e14_per_cm2": {"Be": 1.81, "Nb": 5.44}, "method": "Learned potentials made this structure. NEP89 quenched the two films, and PET-MAD relaxed them, and then, with every mass set to 25 u, melted the middle of the stack at 5000 K, held it at 3200 K for 4.5 ps, cooled it to 1400 K in 9 ps and then to 100 K, and relaxed it. r²SCAN at 500 eV (PAW, Γ point, dipole correction) then relaxed it for up to 12 steps, towards 0.12 eV/Å. Atoms tagged 0 stayed where the potentials put them, and those tagged 2 moved as one body. The undoped stacks' and crystalline oxides' values were calculated beforehand in the DFT code, with the same PAW files. A threshold shift is the vacuum step of a blank, which is the same stack with a layer of HfO₂, less this stack's.", "check_against_measurements": "This method missed its check: for six elements, differences between mean shifts were 0.32 V off, where 0.25 was allowed and predicting no change gives 0.44. That supports a large change's direction, and not its size. The other quantities are unchecked. No measured shift was compared for Be. No measured shift was compared for Nb.", "limits": "There is no silicon channel, gate metal or fixed charge, and the layer was put at the interface by hand. The potentials have no explicit long-range electrostatics. PET-MAD's energies favour large dipoles more than r²SCAN's do, so it probably exaggerates differences between layers. The slab's free faces can set its gap. The melt's height is fixed by an assumed volume for each oxide, which the added thickness mostly repeats.", "note": "This is one small glass. Its step scatters from glass to glass by 0.6 to 1.2 V, depending on the layer, so only the mean of many is a prediction. A state's shares are as the DFT code divides it among the atoms, and another division would give other shares.", "zero_of_the_shifts": "The blank only adds HfO₂ to HfO₂, which should shift nothing, yet its vacuum step lies 0.26 ± 0.05 V from that of the stack with no layer, for an unknown cause. So the zero of these shifts is unsure by about that much, and those from the blank were mostly more negative than the measured ones. This layer's mean shift is negative from the blank and positive from the stack with no layer, so the calculation doesn't show which way it moves a threshold.", "threshold_shift_of_all_cells_V": {"mean": -0.161, "standard_error": 0.064, "cells": 128, "mean_from_the_stack_with_no_layer": 0.104}, "r2SCAN": {"vacuum_step_hafnia_less_silica_eV": -2.417, "slab_gap_eV": 2.944, "highest_filled_state_shares": {"O": 0.95, "Si": 0.03, "Hf": 0.0, "Nb": 0.0, "Be": 0.01}, "lowest_empty_state_shares": {"O": 0.31, "Si": 0.0, "Hf": 0.07, "Nb": 0.62, "Be": 0.0}, "threshold_shift_V": 0.511, "largest_force_left_eV_per_angstrom": 0.117, "dopants": {"Be": {"effective_coordination_number": 2.94, "oxygen_bond_angstrom": 1.536, "share_of_its_oxygens_on_Si": 0.6, "share_of_its_oxygens_on_Hf": 0.2}, "Nb": {"effective_coordination_number": 4.91, "oxygen_bond_angstrom": 1.926, "share_of_its_oxygens_on_Si": 0.39, "share_of_its_oxygens_on_Hf": 0.46}}, "Si_O_Si_bridges": 41, "oxygens_on_one_Si": 14, "O_O_bonds": 0}, "structure_from_the_learned_potentials": {"cell_angstrom": [10.5, 10.5, 29.0], "elements": "O O O O O Si O Si O O O O Si O Si O Si O Si O O O O Si O Si Si Si O Si O O O Si O Si Si O Si Si O O Si O O Si O Si O O O O O O O Si Si O O O O Si O O O O O O Si O O Si O Hf O O O O Hf Hf O O Hf O O Hf O O Hf O Hf O O O O O Hf O Hf O O O O O O O Hf O O O Hf Hf Hf O O Hf O Hf Hf O O O Hf Hf Hf O O O O O O Hf Hf Hf O O Hf O O O O O O Hf O Nb Nb O O Nb Nb O O O Be O O O O O O Be O Nb O O Nb O O", "tags": "0001011101010110011000000001011011100000001011011100110001011111101111011222212112112211212122221211222212212112211212122211112221121112111112121111111111111111111111111", "positions_angstrom": [[1.98, 3.914, 7.835], [7.871, 2.614, 7.953], [5.545, 5.747, 6.457], [4.407, 7.498, 9.624], [4.013, 0.08, 5.877], [1.921, 0.954, 12.171], [3.485, 4.815, 10.409], [2.224, 5.523, 13.878], [9.98, 6.447, 5.075], [8.6, 9.736, 11.156], [4.756, 4.007, 8.225], [4.889, 0.114, 13.05], [0.583, 4.335, 8.565], [6.371, 8.926, 10.408], [3.441, 8.068, 10.79], [0.914, 9.46, 8.815], [7.845, 2.907, 6.338], [3.253, 1.804, 11.869], [2.05, 10.445, 9.43], [8.814, 4.104, 5.817], [8.344, 1.584, 5.503], [6.611, 7.559, 8.134], [1.002, 4.284, 5.421], [5.262, 9.753, 6.493], [1.362, 9.98, 6.301], [8.335, 0.04, 6.025], [10.143, 5.045, 5.916], [8.254, 0.76, 11.611], [5.351, 8.254, 5.87], [4.724, 3.794, 14.559], [9.913, 8.016, 14.51], [2.798, 0.661, 8.129], [1.322, 4.958, 15.128], [7.681, 8.383, 11.247], [6.896, 5.873, 14.531], [9.176, 7.733, 5.714], [5.084, 4.227, 6.655], [10.095, 8.07, 7.01], [2.203, 3.553, 6.247], [0.196, 9.522, 7.366], [6.27, 3.27, 6.087], [4.989, 9.603, 8.08], [3.83, 9.461, 13.297], [9.394, 0.018, 7.28], [8.726, 1.773, 10.443], [4.901, 4.244, 9.848], [2.123, 1.965, 5.942], [2.102, 5.452, 10.914], [8.141, 7.012, 10.493], [6.078, 5.326, 10.183], [6.756, 10.362, 6.364], [8.835, 9.25, 5.096], [2.183, 7.073, 10.884], [4.108, 8.218, 12.274], [10.26, 2.956, 8.738], [2.582, 0.539, 6.529], [6.294, 7.138, 6.587], [3.113, 9.56, 10.259], [7.734, 7.048, 5.906], [8.949, 0.835, 13.123], [8.45, 4.405, 9.771], [7.631, 5.456, 10.689], [6.771, 1.222, 11.978], [1.747, 4.988, 12.435], [1.322, 0.78, 10.644], [10.331, 5.324, 7.518], [5.242, 2.907, 10.701], [0.873, 5.025, 9.977], [8.753, 2.897, 9.283], [7.861, 5.074, 12.212], [3.7, 4.014, 5.839], [5.61, 8.434, 9.069], [5.378, 2.399, 20.292], [1.75, 7.453, 22.397], [5.247, 0.77, 23.925], [10.499, 1.084, 22.098], [5.246, 3.578, 23.863], [5.222, 4.911, 20.033], [8.75, 2.203, 22.392], [5.089, 8.785, 16.439], [1.667, 2.489, 20.115], [1.747, 0.771, 23.92], [3.407, 4.015, 19.797], [3.803, 9.051, 14.906], [5.251, 8.831, 23.871], [5.25, 7.454, 22.401], [0.083, 0.327, 18.293], [1.733, 10.214, 20.022], [3.5, 10.119, 23.496], [1.988, 7.681, 20.143], [0.001, 10.121, 23.494], [1.556, 7.668, 16.578], [3.499, 1.085, 22.105], [8.75, 6.018, 23.922], [5.244, 6.017, 23.924], [7.003, 8.862, 21.919], [1.862, 1.251, 18.532], [10.499, 6.337, 22.102], [8.738, 1.276, 18.008], [5.219, 7.706, 20.278], [1.748, 6.017, 23.918], [3.499, 6.338, 22.102], [1.746, 3.578, 23.857], [6.998, 6.338, 22.109], [1.595, 5.033, 19.931], [3.492, 3.607, 21.907], [10.496, 4.867, 23.487], [8.465, 10.287, 19.439], [10.499, 8.858, 21.916], [6.964, 5.249, 18.253], [10.363, 3.906, 19.783], [3.495, 4.867, 23.488], [5.248, 2.203, 22.395], [8.747, 2.518, 20.246], [3.719, 2.553, 18.407], [7.0, 10.12, 23.5], [3.475, 0.12, 18.229], [1.748, 2.202, 22.389], [6.934, 9.048, 19.877], [1.752, 8.829, 23.866], [8.748, 3.579, 23.861], [10.494, 3.608, 21.904], [1.71, 6.616, 18.443], [5.258, 6.406, 18.577], [10.353, 9.307, 19.77], [8.634, 7.842, 20.286], [6.997, 3.612, 21.909], [6.999, 1.088, 22.111], [8.751, 8.83, 23.874], [8.592, 6.752, 16.375], [0.207, 5.26, 17.804], [6.997, 4.868, 23.493], [7.028, 3.797, 19.755], [3.489, 9.15, 19.807], [8.809, 5.113, 19.863], [8.754, 0.772, 23.922], [8.61, 6.606, 18.365], [2.043, 7.141, 13.875], [5.269, 10.335, 20.024], [6.928, 7.84, 18.311], [6.882, 2.262, 18.286], [3.508, 8.861, 21.915], [6.84, 8.749, 15.398], [8.75, 7.457, 22.402], [0.919, 1.651, 13.226], [1.152, 8.417, 14.984], [10.053, 1.163, 14.564], [1.645, 2.54, 16.832], [10.393, 7.781, 18.533], [5.172, 1.254, 18.65], [7.965, 7.504, 14.705], [2.305, 10.003, 12.927], [4.194, 2.317, 14.258], [7.588, 8.032, 12.842], [5.97, 5.58, 15.792], [5.414, 4.173, 15.938], [3.907, 8.091, 18.109], [0.757, 10.297, 15.208], [5.338, 6.782, 16.506], [9.883, 3.027, 15.139], [3.719, 5.033, 14.178], [6.918, 4.872, 13.309], [8.891, 0.826, 16.103], [0.476, 3.848, 16.402], [9.863, 2.946, 17.989], [3.419, 5.475, 18.291], [5.069, 1.964, 12.426], [5.921, 10.41, 17.467], [5.842, 3.754, 13.311]]}, "structure_after_r2SCAN": {"cell_angstrom": [10.5, 10.5, 29.0], "elements": "O O O O O Si O Si O O O O Si O Si O Si O Si O O O O Si O Si Si Si O Si O O O Si O Si Si O Si Si O O Si O O Si O Si O O O O O O O Si Si O O O O Si O O O O O O Si O O Si O Hf O O O O Hf Hf O O Hf O O Hf O O Hf O Hf O O O O O Hf O Hf O O O O O O O Hf O O O Hf Hf Hf O O Hf O Hf Hf O O O Hf Hf Hf O O O O O O Hf Hf Hf O O Hf O O O O O O Hf O Nb Nb O O Nb Nb O O O Be O O O O O O Be O Nb O O Nb O O", "tags": "0001011101010110011000000001011011100000001011011100110001011111101111011222212112112211212122221211222212212112211212122211112221121112111112121111111111111111111111111", "positions_angstrom": [[1.98, 3.914, 7.835], [7.871, 2.614, 7.953], [5.545, 5.747, 6.457], [4.363, 7.506, 9.578], [4.013, 0.08, 5.877], [1.896, 1.138, 12.099], [3.503, 4.87, 10.42], [2.158, 5.706, 13.813], [9.98, 6.447, 5.075], [8.555, 9.869, 10.898], [4.756, 4.007, 8.225], [4.849, 0.201, 12.792], [0.583, 4.335, 8.565], [6.305, 8.965, 10.356], [3.402, 8.099, 10.732], [0.914, 9.46, 8.815], [7.845, 2.907, 6.338], [3.232, 1.991, 11.865], [2.028, 10.479, 9.412], [8.814, 4.104, 5.817], [8.344, 1.584, 5.503], [6.611, 7.559, 8.134], [1.002, 4.284, 5.421], [5.262, 9.753, 6.493], [1.362, 9.98, 6.301], [8.335, 0.04, 6.025], [10.143, 5.045, 5.916], [8.248, 0.834, 11.537], [5.351, 8.254, 5.87], [4.737, 3.967, 14.449], [9.908, 8.259, 14.253], [2.798, 0.661, 8.129], [1.148, 5.269, 15.028], [7.7, 8.49, 11.043], [6.861, 6.136, 14.323], [9.176, 7.733, 5.714], [5.084, 4.227, 6.655], [10.095, 8.07, 7.01], [2.203, 3.553, 6.247], [0.196, 9.522, 7.366], [6.27, 3.27, 6.087], [4.989, 9.603, 8.08], [3.784, 9.59, 13.142], [9.394, 0.018, 7.28], [8.697, 1.93, 10.462], [4.909, 4.31, 9.822], [2.123, 1.965, 5.942], [2.095, 5.496, 10.88], [8.168, 7.11, 10.331], [6.082, 5.401, 10.135], [6.756, 10.362, 6.364], [8.835, 9.25, 5.096], [2.14, 7.116, 10.813], [4.053, 8.277, 12.217], [10.26, 2.956, 8.738], [2.582, 0.539, 6.529], [6.294, 7.138, 6.587], [3.083, 9.605, 10.255], [7.734, 7.048, 5.906], [9.077, 0.739, 12.967], [8.458, 4.509, 9.651], [7.654, 5.56, 10.574], [6.846, 1.371, 12.096], [1.711, 5.083, 12.4], [1.324, 0.882, 10.584], [10.331, 5.324, 7.518], [5.282, 2.95, 10.632], [0.871, 5.021, 9.971], [8.747, 2.975, 9.25], [7.909, 5.217, 12.103], [3.7, 4.014, 5.839], [5.577, 8.426, 9.03], [5.011, 2.825, 19.92], [1.434, 7.889, 22.012], [4.931, 1.206, 23.539], [10.183, 1.519, 21.713], [4.93, 4.013, 23.477], [4.929, 5.294, 19.674], [8.434, 2.639, 22.007], [5.139, 9.069, 16.204], [1.344, 2.87, 19.696], [1.431, 1.206, 23.534], [3.107, 4.402, 19.42], [3.766, 9.294, 14.755], [4.935, 9.266, 23.486], [4.935, 7.89, 22.016], [-0.248, 0.776, 17.99], [1.472, 10.587, 19.594], [3.184, 10.554, 23.111], [1.74, 8.058, 19.766], [-0.315, 10.556, 23.109], [1.434, 8.025, 16.33], [3.183, 1.52, 21.719], [8.434, 6.453, 23.537], [4.929, 6.452, 23.539], [6.688, 9.298, 21.534], [1.603, 1.597, 18.14], [10.183, 6.772, 21.717], [8.372, 1.623, 17.666], [4.951, 8.109, 19.914], [1.432, 6.452, 23.532], [3.183, 6.773, 21.717], [1.43, 4.013, 23.472], [6.683, 6.774, 21.724], [1.308, 5.405, 19.636], [3.177, 4.042, 21.522], [10.181, 5.302, 23.102], [8.192, 10.708, 19.181], [10.183, 9.293, 21.531], [6.718, 5.651, 17.934], [10.067, 4.275, 19.392], [3.18, 5.303, 23.103], [4.932, 2.638, 22.01], [8.436, 2.919, 19.882], [3.397, 2.939, 18.016], [6.685, 10.556, 23.115], [3.275, 0.503, 17.843], [1.432, 2.638, 22.003], [6.597, 9.51, 19.436], [1.437, 9.264, 23.481], [8.432, 4.014, 23.476], [10.178, 4.044, 21.518], [1.364, 6.938, 18.122], [4.973, 6.768, 18.231], [10.05, 9.738, 19.406], [8.302, 8.264, 19.898], [6.682, 4.047, 21.524], [6.684, 1.524, 21.726], [8.435, 9.265, 23.489], [8.52, 7.016, 16.14], [-0.104, 5.572, 17.563], [6.682, 5.303, 23.108], [6.754, 4.211, 19.392], [3.226, 9.515, 19.414], [8.526, 5.505, 19.587], [8.438, 1.207, 23.536], [8.356, 6.99, 18.117], [2.043, 7.326, 13.746], [4.921, 10.779, 19.781], [6.659, 8.224, 17.908], [6.546, 2.674, 17.964], [3.192, 9.296, 21.529], [6.862, 9.06, 15.135], [8.435, 7.892, 22.017], [0.896, 1.906, 13.102], [1.131, 8.726, 14.698], [9.997, 1.418, 14.391], [1.174, 2.75, 16.419], [10.125, 8.188, 18.205], [4.88, 1.648, 18.364], [7.957, 7.76, 14.469], [2.227, 10.152, 12.87], [4.358, 2.414, 14.24], [7.622, 8.193, 12.633], [5.944, 5.852, 15.584], [5.478, 4.418, 15.779], [3.822, 8.518, 17.747], [0.652, 10.584, 15.103], [5.186, 7.063, 16.166], [9.588, 3.376, 14.713], [3.597, 5.109, 14.181], [6.88, 5.09, 13.144], [8.666, 1.156, 15.792], [0.059, 4.145, 16.065], [9.398, 3.36, 17.595], [3.126, 5.881, 17.949], [5.085, 2.091, 12.362], [5.915, 10.696, 17.446], [5.754, 4.019, 13.127]]}, "run_times": ["melt and quench of 2 cells with the learned potential PET-MAD, 64 runs (169 atoms): 3,645 to 6,798 s each on 4 vCPUs (AMD EPYC).", "r²SCAN relaxation, 128 runs (169 atoms): 113 to 1,267 s each on 16 vCPUs (AMD EPYC, Intel Xeon).", "HSE06 single point, 4 runs (169 atoms): 490 to 841 s each on 16 vCPUs (AMD EPYC, Intel Xeon)."]}